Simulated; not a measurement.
{"formula": "CsY(SeO3)Cl2", "space_group": "P2_1/c", "property": "refractive index and optical absorption", "method": {"name": "r²SCAN+rVV10 by independent particles, moved to HSE06's gap, without excitons, local fields, phonons or spin–orbit coupling", "program": "dft", "known_error": "In our tests on 54 crystals with direct gaps over 1.2 eV, it missed the refractive index measured below the gap by 3% on average, while Abbe numbers were about a quarter too high, and absorption near the edge was often only half the measured."}, "notes": ["Coordinates of k are in the reciprocal axes of the conventional cell.", "The remaining notes are on the crystal's structure and ground state.", "The gap in r²SCAN+rVV10 is typically 20 to 30% too narrow, by our tests."], "structure": {"cell": {"a": 6.623, "b": 6.933, "c": 17.593, "beta": 102.51}, "sites": [["Cs", "4e", 0.246, 0.2102, 0.0579], ["Y", "4e", 0.1388, 0.67, 0.2576], ["Se", "4e", 0.3611, 0.1785, 0.2948], ["Cl", "4e", 0.1262, 0.6907, 0.1071], ["Cl", "4e", 0.2342, 0.6383, 0.4108], ["O", "4e", 0.178, 0.1555, 0.7524], ["O", "4e", 0.1863, 0.5057, 0.7697], ["O", "4e", 0.4907, 0.6606, 0.2706]], "relaxed_in": "r²SCAN+rVV10", "starting_structure": "a calculated one from the Materials Project"}, "values": {"refractive_index_at_long_wavelengths": 1.68, "electronic_permittivity": 2.84, "refractive_index_at_589_nm": 1.71, "refractive_index_at_589_nm_by_polarisation": {"along b": 1.69, "at 27° from c": 1.69, "at 14° from a": 1.74}, "birefringence_at_long_wavelengths": 0.048, "birefringence_at_589_nm": 0.051, "abbe_number": 44, "onset_of_direct_absorption_at_1_per_μm_eV": 6.01, "onset_above_band_gap_eV": 0.05, "onset_of_direct_absorption_at_10_per_μm_eV": 6.39, "direct_absorption_at_589_nm_per_μm": 0, "efficiency_of_an_ideal_solar_cell_0.5_μm_thick_by_direct_absorption_percent": 0.0}, "ground_state": {"method": "r²SCAN+rVV10", "program": "dft", "energy_above_hull_meV_per_atom": 3, "magnetic_order": "none"}, "notes_on_the_results": {"notes": ["Every transition is moved up by 1.04 eV, which makes the least direct gap 6.00 eV, as in HSE06. The band gap in HSE06 is 5.96 eV, and without phonons nothing is absorbed between the two.", "The transition across r²SCAN+rVV10's least direct gap, at a point near k = (0.25, 0, 0), is weak: its Kane energy 2|p|²/m is 0.17 eV, as a mean over polarisations. That is summed over the 2 transitions within about 0.03 eV of the lowest. The first transition at that point whose mean Kane energy is 1 eV or more lies 1.18 eV higher.", "The polarisations' onsets lie close together: their spread, from where one reaches 1 per μm to where all do, is 0.05 eV.", "Up to 13 eV, the mean ε₂, smoothed by 0.1 eV, has peaks of 2.7 at 8.4 eV, 3.6 at 9.7 eV, 3.5 at 10.7 eV and 2.9 at 11.6 eV.", "The onsets share the error of HSE06's gap. In our tests on crystals other than halides to which it gave 4 to 6 eV, HSE06 missed 14 measured band gaps by 0.4 eV on average, nearly always too narrow, and 28 edges of absorption by as much, either way."]}, "run_times": {"this_property": ["HSE06 single point with band energies (32 atoms, 9 k-points, bands at 10 k-points): 59 s on 16 vCPUs (AMD EPYC).", "r²SCAN+rVV10 single point with independent-particle optics (32 atoms, 24 k-points, 12-point k-mesh for the optics, 300 bands, k·p interpolation between the k-points): 49 s on 16 vCPUs (AMD EPYC).", "r²SCAN+rVV10 single point with independent-particle optics (32 atoms, 24 k-points, 1 k-point for the optics, 101 empty bands): 37 s on 16 vCPUs (AMD EPYC).", "Together these used 39 vCPU-minutes."]}}